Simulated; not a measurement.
{"formula": "LaCuO2", "space_group": "R-3m", "property": "relaxed structure and ground state", "method": {"name": "r²SCANh", "program": "dft", "in_general": "The crystal is relaxed with density functional theory in a plane-wave PAW code, using r²SCANh, a hybrid of r²SCAN with a tenth of exact exchange, with spin. DFT starts from a learned potential's guess (PET-MAD or PET-OMat) where that lies near the starting structure, and from the starting structure too where the guess goes far. A few collinear magnetic orders are tried wherever a moment survives, and the relaxation keeps the starting symmetry unless such an order lowers it. All this is at 0 K, for perfectly ordered crystals, without zero-point energy, spin–orbit coupling, a Hubbard U or long-range dispersion forces. Here r²SCAN relaxes each crystal first and searches its magnetic orders. r²SCANh then relaxes it again on a coarser k-mesh, and its energy is corrected to the usual mesh by the change that r²SCAN shows between the two. That leaves an error of about 2 meV per atom in an insulator, and up to 20 in a metal. Where both functionals give a crystal no moments and a gap of over 0.15 eV, and r²SCAN shows that the coarser mesh displaces its structure, that is corrected in the same way."}, "structure": {"cell": {"a": 3.844, "c": 16.918}, "sites": [["La", "3a", 0, 0, 0], ["Cu", "3b", 0, 0, 0.5], ["O", "6c", 0, 0, 0.3939]], "relaxed_in": "r²SCANh", "starting_structure": "a measured one from the Crystallography Open Database", "before_relaxation": {"space_group": "R-3m", "cell": {"a": 3.83, "c": 17.1}, "sites": [["La", "3a", 0, 0, 0], ["Cu", "3b", 0, 0, 0.5], ["O", "6c", 0, 0, 0.392]]}}, "values": {"volume_Å3_per_atom": 18.04, "density_g_per_cm3": 5.4, "formation_energy_eV_per_atom": -2.538, "band_gap_eV": 3.63, "least_direct_gap_eV": 3.67, "magnetic_order": "none"}, "measured": ["Measured at an unlisted temperature: a = 3.830 Å and c = 17.100 Å (Haas and Kordes, Zeitschrift für Kristallographie 129, 259, 1969; COD 9008169). The relaxed volume is 0.3% smaller. In the measured cell, the relaxed fractional coordinates put every atom within 0.04 Å of its measured place."], "notes_on_the_results": {"notes": ["Relaxed LaCuO₂: space group R-3m, 4 atoms in the primitive cell, 18.04 Å³ per atom, 5.40 g/cm³", "Neighbours: La has 6 O at 2.44 Å. Cu has 2 O at 1.80 Å (180° apart). O has 1 Cu at 1.80 Å and 3 La at 2.44 Å. The shortest La–Cu distance is 3.59 Å, La–La 3.84 Å and Cu–Cu 3.84 Å.", "Formation energy: −2.538 eV per atom, from double hcp La (space group P6_3/mmc), fcc Cu (space group Fm-3m) and O₂ molecules.", "Magnetism: no moments.", "r²SCAN had relaxed the crystal to 18.09 Å³ per atom.", "Band gap (r²SCANh): 3.63 eV, indirect, from a point near k = (0.29, 0.29, 1.5) to the zone-boundary point k = (0.5, 0, 0.5). The least direct gap is 3.67 eV, at the zone-boundary point k = (0.5, 0, 0.5). On this structure r²SCAN's gap is 2.76 eV, and direct. Here k is in the reciprocal axes of the conventional cell."]}, "run_times": {"this_calculation": ["r²SCAN single point, 4 runs (4 atoms): from 3 s (108 k-points) to 5 s (675 k-points) on 4 vCPUs (AMD EPYC), summing to 16 s.", "r²SCAN relaxation (4 atoms, 196 k-points, 5 steps): 5 s on 4 vCPUs (AMD EPYC).", "r²SCANh relaxation (4 atoms, 108 k-points, 4 steps): 8 s on 16 vCPUs (AMD EPYC).", "r²SCAN single point with band energies, 2 runs (4 atoms, 196 k-points): 4 s (bands at 8 k-points) and 5 s (bands at 99 k-points) on 4 vCPUs (AMD EPYC).", "r²SCANh single point with band energies (4 atoms, 196 k-points, bands at 1 k-point): 21 s on 16 vCPUs (Intel Xeon).", "Together these used 9.7 vCPU-minutes."]}}